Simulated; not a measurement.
{"formula": "Bi4O7", "space_group": "P-1", "property": "spin–orbit splittings at the band edges", "method": {"name": "r²SCAN with spin–orbit coupling", "program": "dft", "known_error": "In our tests on 11 semiconductors with no atom heavier than tellurium, r²SCAN's split-off energies were typically 5% under the measured ones (in Carrier and Wei, arXiv:cond-mat/0403409), while its gaps are usually too narrow, and its spin splittings have had only one test against measurement (Sakano et al., arXiv:1205.3005)."}, "notes": ["The bands, and so the gap, were made self-consistent with spin–orbit coupling, with no atom moved.", "The crystal has an inversion, which with time reversal keeps every level twofold, so no band's spins are split.", "Coordinates of k are in the reciprocal axes of the conventional cell.", "The remaining notes are on the crystal's structure and ground state.", "The gap in r²SCAN is typically 20 to 30% too narrow, by our tests."], "values": {"r²SCAN_gap_without_the_coupling_eV": 1.53, "r²SCAN_gap_with_the_coupling_eV": 1.49, "valence_top_at": "near k = (−0.21, 0.24, 0.01)", "conduction_bottom_at": "zone-boundary point k = (0.5, 0.5, 0)", "valence_spin_splitting_meV": 0, "valence_spin_splitting_coefficient_α_eV_Å": 0, "conduction_spin_splitting_meV": 0, "conduction_spin_splitting_coefficient_α_eV_Å": 0}, "measured": ["Measured: band gap 1.82 eV (powder, UV-vis diffuse reflectance)."], "structure": {"cell": {"a": 6.77, "b": 7.01, "c": 7.816, "alpha": 72.7, "beta": 88.79, "gamma": 76.6}, "sites": [["Bi", "1a", 0, 0, 0], ["Bi", "1b", 0, 0, 0.5], ["Bi", "2i", 0.2635, 0.4889, 0.3809], ["Bi", "2i", 0.2737, 0.5203, 0.8749], ["Bi", "2i", 0.4842, 0.0067, 0.7586], ["O", "2i", 0.1115, 0.9113, 0.7733], ["O", "2i", 0.102, 0.6819, 0.535], ["O", "2i", 0.1068, 0.6836, 0.1302], ["O", "2i", 0.2859, 0.0462, 0.4371], ["O", "2i", 0.2842, 0.0677, 0.0237], ["O", "2i", 0.4758, 0.376, 0.6905], ["O", "2i", 0.4739, 0.3386, 0.132]], "relaxed_in": "r²SCAN", "starting_structure": "a measured one from the Crystallography Open Database"}, "ground_state": {"method": "r²SCAN", "program": "dft", "energy_above_hull_meV_per_atom": 0, "magnetic_order": "none"}, "notes_on_the_results": {"notes": ["Without the coupling, neither edge is a threefold level that lies clear of the other bands, so no split-off energy is given."]}, "run_times": {"this_property": ["r²SCAN+SOC single point with band energies (22 atoms, 36 k-points, with a search for the band edges): 33 min on 16 vCPUs (AMD EPYC)."]}}